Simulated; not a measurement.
{"formula": "C6H8Cl2N2Pd", "space_group": "P2/c", "property": "band gap under pressure", "method": {"name": "r²SCAN+rVV10, from cells of slightly less and more volume with the shape and atoms relaxed, at 0 K", "program": "dft", "known_error": "In our tests of r²SCAN on nine mostly stiff crystals without moments, the gap's dE/d ln V was on average 1.0 eV from the measured one and its dE/dP 7 meV per GPa, though a soft crystal's error per GPa can be many times that."}, "notes": ["Its molecules, chains or layers are only weakly bound to one another, so the modulus, and any slope per GPa, is rough."], "caution": "Some of these results are doubtful; see the notes after them.", "values": {"gap_slope_with_pressure_meV_per_GPa": -93.5, "gap_slope_with_log_volume_eV": 1.52, "least_direct_gap_slope_with_log_volume_eV": 1.43, "hydrostatic_bulk_modulus_GPa": 16.3}, "structure": {"cell": {"a": 6.931, "b": 10.367, "c": 6.566, "beta": 116.03}, "sites": [["N", "4g", 0.215, 0.1457, 0.313], ["H", "4g", 0.1943, 0.4081, 0.8129], ["H", "4g", 0.2763, 0.1376, 0.1965], ["H", "4g", 0.34, 0.1366, 0.4712], ["H", "4g", 0.3947, 0.3833, 0.3791], ["Pd", "2e", 0, 0.0002, 0.25], ["C", "4g", 0.1098, 0.2697, 0.2854], ["C", "4g", 0.1106, 0.5006, 0.2867], ["C", "4g", 0.2221, 0.3851, 0.3231], ["Cl", "4g", 0.2707, 0.1528, 0.8419]], "relaxed_in": "r²SCAN+rVV10", "starting_structure": "a measured one from the Crystallography Open Database"}, "ground_state": {"method": "r²SCAN+rVV10", "program": "dft", "energy_above_hull_meV_per_atom": 206, "band_gap_eV": 1.54, "magnetic_order": "none"}, "notes_on_the_results": {"notes": ["With 2% less and more volume (steps of 0.02 in ln V), and the shape and atoms relaxed, the pressure changes by +0.35 and −0.30 GPa, which is a bulk modulus of 16.3 GPa. Each 1% of volume changes a by 0.53%, b by 0.25% and c by 0.33%, and the angles too.", "The r²SCAN+rVV10 gap changes by −29 meV when squeezed and by +31 meV when stretched, so dE/d ln V is 1.52 eV and dE/dP is −93.5 meV per GPa.", "The least direct gap changes by −28 meV when squeezed and by +29 meV when stretched, so its dE/d ln V is 1.43 eV and its dE/dP is −88.0 meV per GPa.", "Its elastic constants didn't settle whether the structure is mechanically stable, and these results are for it with its symmetry kept.", "The remaining notes are on the crystal's structure and ground state.", "In our tests on crystals of molecules, so narrow a gap in r²SCAN+rVV10 was typically 25 to 40% narrower than HSE06's."]}, "run_times": {"this_property": ["r²SCAN+rVV10 relaxation in a fixed cell, 9 runs (38 atoms, 96 k-points): from 13 s (3 steps) to 48 s (6 steps) on 16 vCPUs, summing to 4.5 min.", "r²SCAN+rVV10 single point with band energies, 3 runs (38 atoms, 24 k-points): from 13 s (bands at 35 k-points) to 16 s (bands at 37 k-points) on 16 vCPUs (Intel Xeon), summing to 42 s.", "Together these used 84 vCPU-minutes."]}}